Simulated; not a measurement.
{"title": "SiH₂(g) → SiH₂*, at an atom of a step's edge and a top atom bonded to it (bare C and bare Si) on otherwise H-covered 4H-SiC(0001) with bilayer steps", "sort": "addition to dangling bonds", "process": "epitaxy on 4H-SiC from the vapour, or its doping, pretreatment or contamination", "equation": "SiH₂(g) → SiH₂*", "surface": "H-covered 4H-SiC(0001) with bilayer steps: the face that ends in Si, with a strip of the top bilayer, four zigzag chains wide, that runs along ⟨11-20⟩ and repeats every eight. The slab is two atomic layers thinner between the strips. The site is at the edge that ends in atoms with one dangling bond each. At the other edge, a top atom of Si is bonded to the lower terrace, and one of C bears two H. The terraces are far narrower than an off-axis wafer's, and only one of the polytype's two sorts of bilayer is on top. Each dangling bond bears H, except at the reacting site. The site is an atom of a step's edge and a top atom bonded to it (C and Si), which are bare. What it costs to uncover a site isn't counted. In the equation, * marks a group on the surface.", "molecules": ["silylene"], "series": [{"series": "addition to dangling bonds, as the reaction changes (crystal: 4H-SiC; face: (0001) with bilayer steps; cover of the other sites: H; at an atom of a step's edge and a top atom bonded to it (bare C and bare Si))", "what_changes": "the reaction", "here": "SiH₂(g) → SiH₂*"}, {"series": "addition to dangling bonds, as the site changes (reaction: SiH₂(g) → SiH₂*; crystal: 4H-SiC; face: (0001) with bilayer steps; cover of the other sites: H)", "what_changes": "the site", "here": "at an atom of a step's edge and a top atom bonded to it (bare C and bare Si)"}, {"series": "addition to dangling bonds, as the face changes (reaction: SiH₂(g) → SiH₂*; crystal: 4H-SiC; cover of the other sites: H; site: an atom of a step's edge and a top atom bonded to it)", "what_changes": "the face", "here": "(0001) with bilayer steps, at an atom of a step's edge and a top atom bonded to it (bare C and bare Si)"}], "method": {"slab": "The slab has 6 atomic layers, and was built at the bulk's r²SCAN+rVV10 lattice constants. Its lowest two layers are held, as is the underside's ending of H. The top's reconstruction and cover were chosen, and weren't tested against others. For this record DFT relaxed all but the 96 held atoms of the slab's 222 (Si₈₀C₈₀H₆₂), in a periodic cell of 12.30 by 21.30 Å at 90° (2.62 nm²) that is 22.5 Å high.", "dft": "Plane-wave PAW DFT in our DFT code, with a cutoff of 510 eV (around which the plane waves fade out), the single k-point (0.25, 0.25), Gaussian smearing of 0.02 eV and a dipole correction. Each gas is one molecule in a box, at the same cutoff. Structures were converged on r²SCAN+rVV10's own forces, to 0.03 eV/Å unless a doubt says otherwise, by our optimiser, in which a learned potential only chooses the next point. Each energy is then a single point with a search for lower electronic states, magnetic ones included. The values in HSE06-D3(BJ), rev-vdW-DF2, RPBE and ωB97M-V are such single points on r²SCAN+rVV10's structures, and not those methods' own minima or saddles. RPBE has no dispersion term, so can put a state that dispersion binds, as it does a large adsorbed molecule, far too high.", "search": "Paths were searched with the potential PET-MAD (PET-MAD-S 1.6, learned from r²SCAN without spin), with D3(BJ) added. From 1 choice of reacting atoms it relaxed 80 poses with the bonds half made, tried to climb from 3 of them to saddles, and drove the bonds from 10 other starts, and found 6 paths, repeats included. One of the lowest paths was then tried in DFT. A lower path, or another reaction altogether, may exist. Any barrier between the gas and the path's start wasn't searched for in DFT.", "zero_point_terms": "They are harmonic, from the vibrations of 13 atoms at and around the reacting bonds, with all the others held. Each is for r²SCAN+rVV10's own states, and needn't suit a method whose value is between others."}, "known_errors": ["This sort of step missed our check against measurements. Against the measured activation energy of acetylene's sticking on Si(001), with zero-point terms added and the lowest of our mechanisms, r²SCAN+rVV10 was 0.50 eV too low (311% of its size). On the same structures the error was 0.48 eV (302%) in HSE06-D3(BJ), 0.41 eV (255%) in rev-vdW-DF2, 0.01 eV (6%) in RPBE. An apparent activation energy of sticking is only a rough measure of the saddle's energy from the gas.", "In 94 random steps of this kind, a second search with two to four times the tries found a path more than 0.1 eV lower, or one with no barrier, in 6, where barriers averaged 1.0 eV. Six slower ones hadn't ended, and neither search can find a mechanism that wasn't among its routes.", "On our structures, mostly of non-metals, VASP's single points repeated 133 of r²SCAN+rVV10's barriers to 0.008 eV on average (1% of their mean size), and 159 reaction energies to 0.012 eV (1%). A finer k-mesh moved such values by under 0.01 eV on average (under 1%), and by 0.17 eV at most.", "Energies are electronic ones, extrapolated to no smearing, with no zero-point, thermal or entropy terms and no spin–orbit coupling. They hold for this slab and coverage, and the slab's size wasn't varied for this case."], "doubts": ["Some of these results are doubtful; see the notes after them."], "reacting_bonds": {"site_and_mechanism": "the Si atom bridges the two sites", "bonds_to_form": ["Si223–C30", "Si223–Si15"]}, "outcome": "No barrier was found along this path. DFT followed it downhill to the reacted state. It starts 0.33 eV below the reactants apart, with the gas's nearest atom 3.3 Å from one of the surface's.", "values": [{"quantity": "barrier from the path's start to its end", "definition": "No saddle was found, in r²SCAN+rVV10. The other methods didn't test that.", "eV": {"r²SCAN+rVV10": 0.0}}, {"quantity": "reaction energy", "definition": "The energy of the path's end less that of the reactants apart. It's negative where the step releases energy. The product is the minimum in which this path ends, and may not be the lowest.", "eV": {"r²SCAN+rVV10": -3.57, "HSE06-D3(BJ)": -3.68, "rev-vdW-DF2": -3.27, "RPBE": -2.77, "ωB97M-V": -3.32}, "agreement": "The slab's 4 methods with dispersion agree on the sign, and span 0.41 eV, or 11% of r²SCAN+rVV10's value. RPBE, without dispersion, has the same sign as r²SCAN+rVV10.", "zero_point_term_to_add_eV": {"r²SCAN+rVV10": 0.19}}], "states": {"about": "All of these are r²SCAN+rVV10's, unless a key names another method. An atom's number is its place in the cell, and a bonded neighbour is any atom within about 1.3 times the sum of the covalent radii, which at a saddle can be a mere contact. Energies count from the surface before the step, with any arriving gas far away. Stiff vibrations are the harmonic ones above 1300 cm⁻¹, of the atoms around the reacting bonds alone. Bader's charges are left out where their basins were doubtful, and on a slab with covalent bonds between like atoms, where their signs can mislead. Löwdin's are on another scale, and are too positive by the electrons that their orbitals miss, as their mean shows. A slab's gap and edges are those of the whole thin slab at its k-points, surface states and underside included, so they aren't the material's own. Those points omit Γ, so they can overstate even the slab's gap, and serve only to compare states. Where a molecule has no bound empty level, its LUMO is a state of its box. The dipole is the whole cell's, and is positive where its positive end is on top.", "in_order": [{"state": "the surface before the step", "is": "a minimum", "stiff_vibrations_per_cm": [2165, 3042], "bonded_neighbours_Å": {"Si15": "C30 1.73, C31 1.83, C27 1.84", "C30": "Si15 1.73, Si14 1.83, Si46 1.84"}, "loewdin_charges_e": {"Si15": 1.16, "C30": -1.04, "mean of all atoms": 0.04}, "gap_eV": {"r²SCAN+rVV10": 2.05, "HSE06-D3(BJ)": 2.69}, "band_edges_from_the_vacuum_eV": {"r²SCAN+rVV10": {"highest_filled": -5.47, "lowest_empty": -3.43}, "HSE06-D3(BJ)": {"highest_filled": -5.84, "lowest_empty": -3.14}}, "dipole_e_Å": -2.35}, {"state": "the arriving gas", "is": "a molecule of SiH₂", "stiff_vibrations_per_cm": [2040, 2044], "bonded_neighbours_Å": {"Si223": "H225 1.52, H224 1.52"}, "loewdin_charges_e": {"Si223": 0.29, "mean of all atoms": 0.05}, "homo_lumo_gap_eV": {"r²SCAN+rVV10": 2.58, "HSE06-D3(BJ)": 3.01}}, {"state": "the path's start", "is": "no minimum, but the point from which DFT's free relaxation began, as the potential's search placed it", "energy_eV": -0.33, "lengths_Å": {"Si223–C30": 3.77, "Si223–Si15": 3.86}}, {"state": "the path's end", "is": "a minimum", "energy_eV": -3.57, "lengths_Å": {"Si223–C30": 1.91, "Si223–Si15": 2.26}, "stiff_vibrations_per_cm": [2176, 2200, 2249, 3026], "bonded_neighbours_Å": {"Si15": "C31 1.88, C27 1.88, C30 1.90, Si223 2.26", "C30": "Si46 1.86, Si14 1.88, Si15 1.90, Si223 1.91", "Si223": "H225 1.48, H224 1.48, C30 1.91, Si15 2.26"}, "loewdin_charges_e": {"Si15": 0.8, "C30": -0.99, "Si223": 0.55, "mean of all atoms": 0.04}, "gap_eV": {"r²SCAN+rVV10": 3.19, "HSE06-D3(BJ)": 3.78}, "dipole_e_Å": -2.34}]}, "structures": {"about": "Positions in Å of the reacting groups and the atoms that hold them, with the vacuum along +z. The slab is periodic in its plane, so two bonded atoms may be printed a cell apart. The minima and saddles are r²SCAN+rVV10's.", "the path's start": "Si14 3.10 8.80 12.74; Si15 6.09 8.83 12.46; C27 6.16 7.00 12.18; C30 4.60 9.66 12.12; C31 7.69 9.65 12.13; Si46 4.61 9.78 10.28; Si223 5.42 11.11 15.51; H224 5.99 12.40 16.10; H225 4.00 11.64 15.56", "the path's end": "Si14 3.07 8.73 12.71; Si15 6.16 8.77 12.71; C27 6.16 6.97 12.17; C30 4.59 9.66 12.14; C31 7.71 9.63 12.08; Si46 4.60 9.79 10.28; Si223 5.13 10.47 13.79; H224 5.91 11.73 13.75; H225 4.08 10.56 14.82"}, "notes_on_the_results": {"doubts": ["The single point of the arriving gas has a force of 0.24 eV/Å, where the run that made its structure had 0.01."]}, "run_times": ["relaxations with the learned potential PET-MAD and D3(BJ) (222 atoms): 56 s on 8 vCPUs (AMD EPYC).", "search for the step's paths with the learned potential PET-MAD and D3(BJ) (225 atoms): 988 s on 16 vCPUs (AMD EPYC).", "r²SCAN+rVV10 relaxation in our DFT code, with the learned potential PET-MAD choosing the steps (222 atoms): 125 s on 16 vCPUs (AMD EPYC).", "r²SCAN+rVV10 single point in our DFT code, with a search for lower electronic states, 3 runs (222 to 225 atoms): 155 to 748 s each on 16 vCPUs (AMD EPYC, Intel Xeon).", "r²SCAN+rVV10 relaxation of a molecule in our DFT code, with the learned potential PET-MAD choosing the steps (3 atoms): 16 s on 8 vCPUs (AMD EPYC).", "r²SCAN+rVV10 single point of a molecule in our DFT code, with a search for lower electronic states (3 atoms): 55 s on 8 vCPUs (AMD EPYC).", "r²SCAN+rVV10 search for saddles and their ends in our DFT code, with the learned potential PET-MAD choosing the steps (225 atoms): 207 s on 16 vCPUs (AMD EPYC).", "rev-vdW-DF2 single point of a molecule in our DFT code, with a search for lower electronic states (3 atoms): 14 s on 8 vCPUs (AMD EPYC).", "RPBE single point of a molecule in our DFT code, with a search for lower electronic states (3 atoms): 8 s on 8 vCPUs (AMD EPYC).", "HSE06-D3(BJ) single point of a molecule in our DFT code, with a search for lower electronic states (3 atoms): 20 s on 8 vCPUs (AMD EPYC).", "ωB97M-V single point of a molecule in our DFT code, with a search for lower electronic states (3 atoms): 45 s on 8 vCPUs (AMD EPYC).", "rev-vdW-DF2 single point in our DFT code, with a search for lower electronic states, 2 runs (222 to 225 atoms): 109 to 130 s each on 16 vCPUs (AMD EPYC).", "RPBE single point in our DFT code, with a search for lower electronic states, 2 runs (222 to 225 atoms): 99 to 135 s each on 16 vCPUs (AMD EPYC, Intel Xeon).", "HSE06-D3(BJ) single point in our DFT code, with a search for lower electronic states (222 atoms): 28 s on one H200.", "ωB97M-V single point in our DFT code, with a search for lower electronic states (222 atoms): 86 s on one H200.", "HSE06-D3(BJ) single point in our DFT code, with a search for lower electronic states (225 atoms): 1,081 s on 16 vCPUs (Intel Xeon).", "a run of our DFT code that needed more memory (225 atoms): 1,271 s on 16 vCPUs (AMD EPYC).", "ωB97M-V single point in our DFT code, with a search for lower electronic states (225 atoms): 3,307 s on 32 vCPUs (AMD EPYC 9755).", "r²SCAN+rVV10 force constants by finite differences in our DFT code, 2 runs (222 to 225 atoms): 1,119 to 1,198 s each on 16 vCPUs (AMD EPYC).", "r²SCAN+rVV10 force constants by finite differences in our DFT code (3 atoms): 43 s on 8 vCPUs (AMD EPYC)."]}